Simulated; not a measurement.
{"formula": "NbVPt2", "space_group": "Cmmm", "property": "electric field gradients and quadrupole couplings", "method": {"name": "r²SCAN", "program": "our DFT code", "known_error": "These runs use our DFT code's usual PAW data, as the ground state did."}, "notes": ["The gradients are for atoms at rest. Vzz is the tensor's principal value of largest size. A coupling is the size of eQVzz/h, for the isotope's tabulated quadrupole moment Q (Stone, IAEA, INDC(NDS)-0833, 2021).", "Spin–orbit coupling is left out, which can move the gradients at and beside Pt. In our tests it moved some heavy elements' by next to nothing, and Bi's in Bi₂Se₃ by over half.", "We haven't compared a gradient at Pt with measurement, so the known error doesn't cover it.", "The gradients are those of the magnetic state, whose order, uneven filling of the orbitals or slight distortion can give a site a gradient or an asymmetry that the structure's symmetry forbids. Where it makes a site's atoms differ, the largest is given. An NQR line leaves out the hyperfine field of that order, which would split it.", "The remaining notes are on the crystal's structure and ground state.", "r²SCAN can give a metal moments that are too large, or that the real one lacks, and can choose the wrong order."], "caution": "Some of these results are doubtful; see the notes after them.", "structure": {"cell": {"a": 5.551, "b": 8.028, "c": 2.755}, "sites": [["Nb", "2a", 0, 0, 0], ["V", "2b", 0.5, 0, 0], ["Pt", "4f", 0.25, 0.25, 0.5]], "relaxed_in": "r²SCAN", "starting_structure": "a calculated one from the Alexandria database"}, "values": {"sites": {"Nb": {"Vzz_1e21_V_per_m2": 1.99, "asymmetry": 0.55, "isotope": "93Nb", "quadrupole_coupling_size_MHz": 15.4, "highest_NQR_line_MHz": 2.51}, "V": {"Vzz_1e21_V_per_m2": 1.71, "asymmetry": 0.04, "isotope": "51V", "quadrupole_coupling_size_MHz": 2.15, "highest_NQR_line_MHz": 0.46}, "Pt": {"Vzz_1e21_V_per_m2": -9.6, "asymmetry": 0.55, "Vzz_axis": "along b"}}}, "ground_state": {"method": "r²SCAN", "program": "our DFT code", "energy_above_hull_meV_per_atom": 47, "magnetic_order": "antiferromagnetic"}, "repeats": [{"of": "a calculation of field gradients", "report": ["Electric field gradients at Pt, by VASP in r²SCAN, for the crystal at rest. Vzz is the tensor's principal value of largest size, in 10²¹ V/m², and η its asymmetry. Every atom is held where it was in our DFT code's calculation of the field gradients.", "Pt: Vzz = −8.82 along b and η = 0.60 to 0.69.", "Vzz at other sites: Nb +1.90, V +1.38.", "Spin–orbit coupling is left out, which can move the gradients at and beside Pt.", "The number of sites follows from the structure, which the repeat holds, so it isn't checked.", "In our repeats of about 150 crystals, VASP's gradients of over 10²¹ V/m² at Os to Hg differed in size from those of our DFT code by a median 19%, and were the larger four times in five."]}], "notes_on_the_results": {"notes": ["By Löwdin's projections in our DFT code, Pt's d orbitals hold 8.85 electrons, and dxy + dx²−y² − (dxz + dyz)/2 − dz² is −0.01, with z along the axis of Vzz. These counts move charge from anions to cations, so they compare only between sites with like neighbours, and to about 0.03 electron. A positive imbalance makes Vzz more positive, but uneven p orbitals, which aren't counted, often outweigh it.", "The gradient at Pt is what is left of large parts that cancel.", "At Nb and V, a coarser mesh of k-points may change the gradient by up to a quarter, or by 0.04 × 10²¹ V/m² where it is small."]}, "run_times": {"this_property": ["Our DFT code, r²SCAN single point with electric field gradients (8 atoms, 3,584 k-points, spin-polarised): 89 s on 16 vCPUs (AMD EPYC).", "Our DFT code, r²SCAN single point with electric field gradients on a coarser k-mesh as a check (8 atoms, 1,584 k-points, spin-polarised): 83 s on 16 vCPUs (Intel Xeon).", "Our DFT code, r²SCAN single point (8 atoms, 2,560 k-points, spin-polarised): 77 s on 16 vCPUs (AMD EPYC).", "Together these used 66 vCPU-minutes."]}}